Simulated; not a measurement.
{"formula": "Dy6FeTe2", "space_group": "P-62m", "property": "magnetic ground state among collinear orders", "method": {"name": "r²SCAN+rVV10", "program": "our DFT code", "known_error": "On metals of V to Ni other than oxides and halides in our tests, it told rightly whether a magnet has a net moment or is an antiferromagnet in 82 of 96, made strong magnets' net moments 14% too large on average, and gave moments to 13 of 22 that have no magnetic order. Its competing phases and elements may have used one too. Put on one zero, their energies agreed within 0.13 meV per atom in nine of ten, but about one magnetic run in fifty ended in another state."}, "notes": ["The moments are spins alone, and a site's is that within a sphere whose radius is about 0.4 of its atom's shortest bond.", "A label such as Dy1 counts that element's sites, in the structure's order.", "The values with spin–orbit coupling rest on a further run, with no atom moved and the spins started along c. All the others leave it out. That run, and the one without it on the same k-points, are VASP's in r²SCAN, since our DFT code can't add it with our PAW files that hold 4f electrons in the core. VASP's hold them there too.", "Moments that are too large can reverse the polarisation's sign, as they do in iron.", "Dy is calculated as trivalent, with its 4f electrons held in the core, so their moment and levels are left out. Its PAW file is pslibrary's, regenerated with an added f projector that was set by agreement with VASP.", "In our tests, without rVV10, r²SCAN made most magnetic metals' net moments too large, a few by over half. A weak moment can be several times too large, and even a large one may not be real.", "The ground state's values with spin–orbit coupling are our DFT code's without it, plus the changes that VASP finds in r²SCAN, since our DFT code can't add it with our PAW files that hold 4f electrons in the core."], "caution": "Some of these results are doubtful; see the notes after them.", "structure": {"cell": {"a": 8.253, "c": 3.996}, "sites": [["Dy", "3f", 0.4004, 0, 0], ["Dy", "3g", 0.7622, 0, 0.5], ["Fe", "1a", 0, 0, 0], ["Te", "2d", "1/3", "2/3", 0.5]], "relaxed_in": "r²SCAN+rVV10", "starting_structure": "a measured one from the Crystallography Open Database"}, "values": {"magnetic_order_without_4f_moments": "ferromagnetic", "kind_of_order_is_decided_in_this_method": true, "net_moment_without_4f_moments_μB_per_formula_unit": 0.88, "magnetisation_without_4f_moments_T": 0.043, "site_moments_without_4f_moments_μB": {"Dy1": -0.05, "Dy2": -0.13, "Fe": 2.46}, "spin_polarisation_at_fermi_level_percent_without_4f_moments": -6, "with_spin_orbit": {"sizes_of_spin_moments_without_4f_moments_μB": {"Fe": 2.47}, "net_spin_moment_without_4f_moments_μB_per_formula_unit": 1.2}, "without_it_on_the_same_k_points": {"sizes_of_spin_moments_without_4f_moments_μB": {"Fe": 2.47}, "net_spin_moment_without_4f_moments_μB_per_formula_unit": 1.07}, "list_of_orders": [{"order": "parallel spins", "energy_meV_per_magnetic_atom": 0}, {"order": "spins opposed in none of the Fe–Fe pairs at 4.00 Å and 1/3 at 8.25 Å", "energy_meV_per_magnetic_atom": 34}, {"order": "spins opposed in none of the Fe–Fe pairs at 4.00 Å and 2/3 at 8.25 Å", "energy_meV_per_magnetic_atom": 56}, {"order": "spins opposed in all of the Fe–Fe pairs at 4.00 Å and none at 8.25 Å", "energy_meV_per_magnetic_atom": 102}]}, "ground_state": {"method": "r²SCAN+rVV10", "program": "our DFT code", "energy_above_hull_meV_per_atom": 3}, "notes_on_the_results": {"notes": ["By their coarse meshes of k-points, the list's energies can be several meV off.", "The polarisation is averaged over about 0.1 eV, and is negative since it favours the minority spin.", "This is the lowest state found from six collinear starts. The list's distances and energies, per Fe, are from rougher runs with fewer k-points, on the structure relaxed from parallel spins. With the two compared states relaxed and with the full k-points, the best other state of short period lies 52 meV per Fe higher. An order that turns over less often, as with two layers up and two down, lies closer to parallel spins, at +34 meV per Fe in the rougher runs, but isn't counted as the best other state. The list leaves out further states, from +116 up.", "Its lanthanide's own metal may have a lower magnetic order or stacking than we have counted, which could raise the energy above the hull slightly."]}}